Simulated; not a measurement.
{"property": "core-level binding energies and their shifts (XPS)", "surface": "α-cristobalite SiO₂(101) with 2.4 OSiMe₃ and 2.4 OH per nm²", "species": "C4F6 (hexafluorobutadiene), after a reaction on the surface. It has become C5H3F6 (with CH3 from the slab, bonded to the surface's Si). Within the slab 1 Si–C bond opened.", "structure_from": "r²SCAN+rVV10 in our DFT code relaxed it, after a search with a learned potential. That search was for the whole adsorbate and met this product on the way, so other products may lie lower, and the barrier to it wasn't calculated. In that functional it lies at -1.52 eV from the clean slab and the free adsorbate.", "series": ["Core levels of the products of the adsorption of the fluorocarbons on α-cristobalite SiO₂(101) with 2.4 OSiMe₃ and 2.4 OH per nm², changing the carbon frame", "Core levels of the products of the adsorption of C4F6 on the metals, nitrides and oxides that meet in selective deposition, changing the surface", "Core levels of the products of the adsorption of C4F6 on α-cristobalite SiO₂(101), changing how the surface is ended"], "slab": "The slab was cut from the bulk crystal, with two sheets of tetrahedra. Its lowest layers are held at the bulk's places, and their cut bonds are capped with H. Its top was annealed with the learned potential PET-MAD-S 1.6, and r²SCAN+rVV10 then chose among several forms. SiMe₃ took the place of H in half of the silanols. Here its cell has 64 O, 36 Si, 48 H, 16 C and 6 F in all, on 1.63 nm², which makes 0.61 of the added species per nm². The groups are crowded, and this is one of several ways to place them.", "definition": "A binding energy is the energy that takes one electron out of that atom's core shell, with the other electrons relaxed and the nuclei held, as in the main line of an X-ray photoelectron spectrum (XPS). It counts from the clean face's vacuum level, with the substrate's own lines held where they are on the clean face, as spectra are aligned in practice. A measured spectrum counts from the sample's Fermi level, and so lies several eV lower, so it's the distances between the lines here, the substrate's included, that compare with one. A shift is this line less the other, so that a positive one is a higher binding energy. Its initial-state part is the change in the depth of the shell's Kohn–Sham level without a hole, and its final-state part is the rest, which is negative where the hole is better screened. Satellites, multiplets and vibrations are left out.", "method": "Plane-wave PAW DFT in VASP 6.6.1, in r²SCAN, HSE06 and PBEsol, all on that one structure, with a cutoff of 450 eV, real-space projectors, Gaussian smearing of 0.05 eV, the Γ point, and the Coulomb kernel cut off across the vacuum. The PAW files are O, Si_GW, H, C and F. Each energy is the difference of two self-consistent total energies, with and without the hole (ΔSCF). The hole is spherical and has no spin, and the rest of the core is frozen. The runs have no spin. The electron leaves the slab. Our own classical correction turns the thin slab, with a hole in every cell, into a thick solid with one hole. It treats the hole as a charge in a layered dielectric (after Komsa and Pasquarello, Phys. Rev. Lett. 110, 095505, 2013), whose permittivity is the slab's own answer to a field in r²SCAN. With a hole the bands' fillings are held, with few or no empty bands, so VASP's warnings of too few bands and of their order are expected. The energy is minimised until a step gains under 3 meV, or for at most 16 steps (twice, if those still gain over 30), in PBEsol from the ground state's orbitals, and then in each other functional from the last one's. That aims at the state which grows out of the ground state, though where the hole pulls an empty level down, electrons can drift into it. Charges are Bader's, from critic2, and count the hole's own. They're only a rough guide to a shift, since a hole makes its atom's basin swell, and the border between two atoms of one element moves easily. So a species' gain of Bader electrons overstates what the hole draws from the slab, most of all where its atom is bonded to the surface. A bond here is a distance within about 0.4 Å of the sum of two covalent radii.", "scale": "The calculation gives only differences, so each functional is made to match one measured line of each element, which no shift depends on: C 1s at 290.84 eV in CH4 gas (as given by Wang and Chong, 2025); F 1s at 694.31 eV in HF gas (as given by Beach, 1985); Si 2p3/2 at 107.1 eV in SiH4 gas (our estimate from the 107.3 eV that Ozaki et al., 2016 give for Si 2p, which we take for the doublet's centre); O 1s at 539.9 eV in H2O gas (as given by Ozaki et al., 2016).", "known_errors": "Our lab check was on OH, water and small molecules on oxides, half of them on TiO₂. r²SCAN missed 14 measured shifts between two lines of one element in one sample by 0.30 eV on average, or 11% of their mean size (HSE06 by 0.31 eV and PBEsol by 0.29 eV), and by 1.1 at most, and had the right sign in 14 of the 14 of 0.2 eV or more. It missed 4 distances between lines of unlike elements by 0.34 eV on average, or 0.16% (HSE06 by 0.26 eV and PBEsol by 0.53 eV), and by 0.5 at most. That met our own marks. It had no case like this one, with such a species on this sort of substrate, so these values' errors may be larger. On the molecules by which we chose the PAW files, r²SCAN's shifts differed on average from those of all-electron PySCF, whose whole core relaxes, by 0.05 eV for C (1%; 10 molecules; 0.03 eV in the final-state part alone), 0.03 eV for F (3%; 8 molecules; 0.01 eV in the final-state part alone), 0.18 eV for Si (7%; 6 molecules; 0.11 eV in the final-state part alone) and 0.03 eV for O (2%; 8 molecules; 0.05 eV in the final-state part alone). In tests on a few insulators and semiconductors, a line moved by 0.03 eV on average and 0.16 at most with the holes twice as far apart, at the same coverage (21 holes, in PBEsol); by 0.03 eV on average and 0.10 at most with a thicker slab (9 holes, in PBEsol); by 0.01 eV on average and 0.08 at most with a finer k-mesh (15 holes, in PBEsol); by 0.03 eV on average and 0.13 at most with a cutoff of 600 eV and exact projectors (9 holes, in r²SCAN). Between our thin slabs of one compound, the distance of the substrate's own lines from each other varies by up to about 0.4 eV (0.7 in SrTiO₃). No shift of a surface species from a free molecule was checked against measurements, and such a one also has the error of the face's vacuum level. The lines are for this coverage, and include the field of the species in the other cells. In three PBEsol tests outside metals, a quarter of the coverage moved a line by 0.14 to 0.37 eV, or 14 to 27% of the species' change to the vacuum level. A line also depends on its structure: bonds 0.02 Å shorter moved one molecule's Hf 4f by 0.22 eV.", "substrate": {"about": "Its own lines are of a hole on one atom near the clean slab's middle, which is only 7 Å under its outermost atoms, moved by their initial-state shifts to the mean of that element's atoms there.", "binding_energy_eV": {"Si 2p3/2": {"r²SCAN": 107.84, "HSE06": 107.87, "PBEsol": 107.58}, "O 1s": {"r²SCAN": 537.27, "HSE06": 537.23, "PBEsol": 537.22}}, "electronic_permittivity_in_the_slab's_middle_in_r²SCAN": 2.2, "change_of_the_vacuum_level_from_the_clean_face's_in_r²SCAN_eV": 0.34}, "lines": [{"line": "C 1s", "atom": "C1", "which_is": "C in C4F6, bonded to F and 2 C, and to Si of the surface", "atoms_like_it_with_itself": 1, "bond_lengths_ang": {"F": [1.42], "C": [1.49, 1.53], "surface Si": [1.97]}, "height_over_the_clean_face's_outermost_heavy_atom_ang": -1.0, "binding_energy_eV": {"r²SCAN": 292.02, "HSE06": 292.19, "PBEsol": 291.99}, "shifts": [{"from": "free C4F6's C bonded to 2 C and F", "eV": {"r²SCAN": -2.14, "HSE06": -2.14, "PBEsol": -2.11}, "initial-state_part_in_r²SCAN_eV": -0.92, "final-state_part_in_r²SCAN_eV": -1.22}], "in_r²SCAN": {"bader_charge_without_and_with_the_hole_e": [0.06, -0.64], "species'_gain_of_bader_electrons_with_the_hole": 0.35, "correction_for_the_hole's_images_already_included_eV": 2.2}}, {"line": "F 1s", "atom": "F2", "which_is": "F in C4F6, bonded to C", "atoms_like_it_with_itself": 3, "bond_lengths_ang": {"C": [1.38]}, "height_over_the_clean_face's_outermost_heavy_atom_ang": -0.4, "binding_energy_eV": {"r²SCAN": 691.68, "HSE06": 691.67, "PBEsol": 691.62}, "shifts": [{"from": "free C4F6's F bonded to C (the mean of 6 such atoms, at 694.42 eV in r²SCAN, which lie from 693.71 to 694.79)", "eV": {"r²SCAN": -2.75, "HSE06": -2.81, "PBEsol": -2.78}, "initial-state_part_in_r²SCAN_eV": -1.81, "final-state_part_in_r²SCAN_eV": -0.94}], "in_r²SCAN": {"bader_charge_without_and_with_the_hole_e": [-0.67, 0.06], "species'_gain_of_bader_electrons_with_the_hole": 0.31, "range_of_the_like_atoms'_initial-state_shifts_from_this_one_eV": [-0.06, 0.19], "correction_for_the_hole's_images_already_included_eV": 2.23}}, {"line": "F 1s", "atom": "F3", "which_is": "F in C4F6, bonded to C", "atoms_like_it_with_itself": 3, "bond_lengths_ang": {"C": [1.31]}, "height_over_the_clean_face's_outermost_heavy_atom_ang": -0.6, "binding_energy_eV": {"r²SCAN": 693.1, "HSE06": 693.1, "PBEsol": 693.03}, "shifts": [{"from": "free C4F6's F bonded to C (the mean of 6 such atoms, at 694.42 eV in r²SCAN, which lie from 693.71 to 694.79)", "eV": {"HSE06": -1.38, "PBEsol": -1.37}, "initial-state_part_in_r²SCAN_eV": -0.53, "final-state_part_in_r²SCAN_eV": -0.79}], "in_r²SCAN": {"bader_charge_without_and_with_the_hole_e": [-0.66, 0.06], "species'_gain_of_bader_electrons_with_the_hole": 0.16, "range_of_the_like_atoms'_initial-state_shifts_from_this_one_eV": [-0.53, 0.03], "correction_for_the_hole's_images_already_included_eV": 2.25}}, {"line": "C 1s", "atom": "C4", "which_is": "C in C4F6, bonded to 2 F and C, and to C of the surface", "atoms_like_it_with_itself": 1, "bond_lengths_ang": {"F": [1.38, 1.38], "C": [1.53], "surface C": [1.5]}, "height_over_the_clean_face's_outermost_heavy_atom_ang": -0.8, "binding_energy_eV": {"r²SCAN": 294.45, "HSE06": 294.65, "PBEsol": 294.31}, "shifts": [{"from": "free C4F6's C bonded to 2 F and C", "eV": {"r²SCAN": -1.65, "HSE06": -1.62, "PBEsol": -1.65}, "initial-state_part_in_r²SCAN_eV": -1.09, "final-state_part_in_r²SCAN_eV": -0.56}], "in_r²SCAN": {"bader_charge_without_and_with_the_hole_e": [1.09, 0.16], "species'_gain_of_bader_electrons_with_the_hole": 0.63, "correction_for_the_hole's_images_already_included_eV": 2.21}}, {"line": "C 1s", "atom": "C5", "which_is": "C in C4F6, bonded to 2 C and F", "atoms_like_it_with_itself": 1, "bond_lengths_ang": {"C": [1.33, 1.49], "F": [1.35]}, "height_over_the_clean_face's_outermost_heavy_atom_ang": 0.1, "binding_energy_eV": {"r²SCAN": 292.36, "HSE06": 292.49, "PBEsol": 292.3}, "shifts": [{"from": "free C4F6's C bonded to 2 C and F", "eV": {"r²SCAN": -1.81, "HSE06": -1.83, "PBEsol": -1.8}, "initial-state_part_in_r²SCAN_eV": -0.86, "final-state_part_in_r²SCAN_eV": -0.95}], "in_r²SCAN": {"bader_charge_without_and_with_the_hole_e": [0.79, -0.48], "species'_gain_of_bader_electrons_with_the_hole": 0.2, "correction_for_the_hole's_images_already_included_eV": 2.28}}, {"line": "C 1s", "atom": "C6", "which_is": "C in C4F6, bonded to 2 F and C", "atoms_like_it_with_itself": 1, "bond_lengths_ang": {"F": [1.31], "C": [1.33]}, "height_over_the_clean_face's_outermost_heavy_atom_ang": 0.2, "binding_energy_eV": {"r²SCAN": 294.46, "HSE06": 294.61, "PBEsol": 294.3}, "shifts": [{"from": "free C4F6's C bonded to 2 F and C", "eV": {"r²SCAN": -1.63, "HSE06": -1.66, "PBEsol": -1.67}, "initial-state_part_in_r²SCAN_eV": -0.9, "final-state_part_in_r²SCAN_eV": -0.73}], "in_r²SCAN": {"bader_charge_without_and_with_the_hole_e": [1.07, 0.27], "species'_gain_of_bader_electrons_with_the_hole": 0.21, "correction_for_the_hole's_images_already_included_eV": 2.28}}, {"line": "Si 2p3/2", "atom": "Si7", "which_is": "surface Si bonded to O and 2 C, and to C of the species", "atoms_like_it_with_itself": 1, "bond_lengths_ang": {"O": [1.66], "C": [1.85, 1.85], "species C": [1.97]}, "height_over_the_clean_face's_outermost_heavy_atom_ang": -1.4, "binding_energy_eV": {"r²SCAN": 106.17, "HSE06": 106.23, "PBEsol": 106.07}, "shifts": [{"from": "the substrate's own line", "eV": {"r²SCAN": -1.67, "HSE06": -1.64, "PBEsol": -1.51}, "initial-state_part_in_r²SCAN_eV": -1.2, "final-state_part_in_r²SCAN_eV": -0.47}], "in_r²SCAN": {"bader_charge_without_and_with_the_hole_e": [2.88, 2.1], "correction_for_the_hole's_images_already_included_eV": 2.18}}, {"line": "C 1s", "atom": "C8", "which_is": "surface C bonded to 3 H, and to C of the species", "atoms_like_it_with_itself": 1, "bond_lengths_ang": {"H": [1.09, 1.09, 1.09], "species C": [1.5]}, "height_over_the_clean_face's_outermost_heavy_atom_ang": -2.0, "binding_energy_eV": {"r²SCAN": 289.69, "HSE06": 289.72, "PBEsol": 289.58}, "in_r²SCAN": {"bader_charge_without_and_with_the_hole_e": [0.01, -1.12], "correction_for_the_hole's_images_already_included_eV": 2.15}}], "agreement_of_the_functionals": {"shifts_whose_sign_they_agree_on": 7, "shifts_whose_sign_they_disagree_on": 0, "their_mean_span": "0.06 eV, or 3% of the shifts' mean size"}, "clean_face's_top_atoms'_binding_energies_in_r²SCAN_eV": ["C bonded to 3 H and Si, 0.0 Å deep: 289.00", "Si bonded to O and 3 C, 1.4 Å deep: 105.70", "Si bonded to 4 O, 4.9 Å deep: 107.86", "C bonded to 3 H and Si, 0.8 Å deep: 288.84", "C bonded to 3 H and Si, 1.9 Å deep: 288.60", "Si bonded to 4 O, 4.3 Å deep: 107.73"], "structure": {"about": "In Å, with z along the outward normal. The atoms with lines are numbered, and the rest of the species and the slab's nearest atoms follow.", "cell_ang": [[12.857, 0.0, 0.0], [-2.052, 12.692, 0.0], [0.0, 0.0, 23.0]], "atoms": ["C1 0.00 0.00 0.00", "F2 2.24 -0.40 0.67", "F3 1.65 2.41 0.46", "C4 1.11 -1.03 0.21", "C5 -0.07 0.98 1.12", "C6 0.68 2.07 1.26", "Si7 -1.83 -0.64 -0.36", "C8 1.48 -1.84 -0.99", "F 0.69 -1.84 1.25", "F 0.39 0.73 -1.15", "F -1.02 0.76 2.06", "F 0.51 2.95 2.23", "H 0.63 -2.40 -1.36", "H 1.83 -1.17 -1.77", "H 2.29 -2.52 -0.73", "O -1.89 -1.66 -1.66", "C -2.61 0.97 -0.83", "C -2.60 -1.56 1.04", "H -3.53 -2.01 0.69", "H -2.04 1.45 -1.63", "H -2.62 1.65 0.02", "H -3.63 0.83 -1.18", "H -1.95 -2.36 1.39", "H -2.83 -0.91 1.89", "H 2.31 -3.72 1.14", "H 2.63 1.47 -2.11", "H 3.06 4.32 1.43", "H -0.68 -4.17 1.18", "O -0.46 -0.54 -3.44", "H 1.60 5.15 0.91", "H 4.37 1.35 0.00", "O 0.47 1.94 -3.79", "Si -1.82 -1.37 -3.25", "H -0.87 -3.67 -0.50", "O 3.25 0.76 -2.31", "C 2.66 5.28 1.11"]}, "run_times": ["the ground state of a slab in VASP, in PBEsol and then r²SCAN and then HSE06, with its answer to a field (170 atoms): 1,976 s on 16 vCPUs (Intel Xeon).", "a core hole of a slab in VASP, in PBEsol and then r²SCAN and then HSE06, 8 runs (170 atoms): 1,095 to 1,867 s each on 16 vCPUs (AMD EPYC)."]}